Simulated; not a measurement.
{"formula": "EuCrAmSnO6", "space_group": "F-43m", "property": "orbital make-up of the electronic states", "method": {"name": "r²SCAN+U (U = 1 eV on Cr), with Löwdin's projections of the states", "program": "our DFT code", "known_error": "In our tests on eleven compounds of Cr to Ni, VASP's U, which acts on other orbitals than our DFT code's, gave the d states 1 to 9 points more of the valence edge, in one made the lowest empty state another band's, and moved the d states' centre up by up to 0.4 eV and the anion's p down by up to 0.6 in the five where those were compared, while another choice of orbitals often changes a share by 10 to 60% of itself."}, "notes": ["Our DFT code projects the states on free atoms' orbitals, made orthogonal by Löwdin's method, and our own script averages over energy, so counts and shares are approximate.", "A shell's centre is the mean energy of the middle 80% of its filled states, over all its element's atoms, and its marks are the means around their 10% and 90% points. Its count includes its share of the bonds, so a formally empty shell has one too.", "What a shell has below the lowest energy that is counted, as in the 2s bands of N, O and F, is left out, so its count can be short.", "Energies are from the Fermi level, and states are counted down to −12 eV, or −17 for Sn 5s. A shell may have gaps between its marks, so its centre is a mean and needn't be a level. Weight in a distant band can pull a mark far out, and the centre too.", "The U lowers the filled states of the shell that it acts on and raises the empty ones, so these figures depend on its size.", "In reality the 5f states of Am are much changed by spin–orbit coupling and by correlation, which are left out, so their figures are only a rough guide.", "Densities of states are of both spins, and are converged to about 5%, except beside narrow peaks and in dips. Those at the Fermi level are averaged over about 0.1 eV, so beside a steep edge they take in its tail.", "The rest of the states lies in shells that aren't named, such as most elements' outer s, or in no orbital, as between the atoms. Most metals' empty p shells aren't projected on, so their neighbours' counts and shares take in part of that weight.", "The d shells of Eu and Am are wide enough to take in part of the neighbours' states, so their weight in the filled states and at the Fermi level can be too high.", "These states are calculated without spin–orbit coupling, which would split Eu 4f and Sn 5p.", "The remaining notes are on the crystal's structure and ground state.", "One compound that might be among its lowest competing phases, EuCr₄Am₃O₁₂ (structure by analogy, space group Pm, with 20 atoms in its primitive cell), went uncalculated, so the energy above the hull may be too low.", "Nearly all the compounds of Am from which the hull is built are copies of like elements' compounds, so a missing competing phase is likelier than usual.", "r²SCAN puts Eu's filled 4f levels too high, which narrows the gap of a compound of divalent Eu or closes it, and its volume can be 5% too small.", "A partly filled 5f shell has several states in r²SCAN, and a calculation can end in one that is up to 0.1 eV per atom above the lowest, with another gap and another ranking of the magnetic orders. In our tests against measurement, r²SCAN bound trivalent americium too weakly, by about 0.8 eV for each Am atom, and tetravalent by 0.4. So it can make americium divalent where it really isn't.", "The ground state's moments on americium are the spins alone, without the orbital moments that spin–orbit coupling brings. In trivalent americium, the usual kind, the orbital moment cancels the spin, so americium may really have no moment.", "r²SCAN puts the filled 5f levels of americium too high and the empty ones too low, which can close a gap, and then makes its magnetic order unreliable.", "r²SCAN+U can choose the wrong magnetic order, or give one to a crystal that really has none."], "caution": "The crystal's structure or ground state is in some doubt; see the notes after the results.", "structure": {"cell": {"a": 7.912}, "sites": [["Eu", "4a", 0, 0, 0], ["Cr", "4c", 0.25, 0.25, 0.25], ["Am", "4b", 0.5, 0.5, 0.5], ["Sn", "4d", 0.75, 0.75, 0.75], ["O", "24g", 0.0037, 0.25, 0.25]], "relaxed_in": "r²SCAN+U (U = 1 eV on Cr)", "starting_structure": "a guess, made by putting other elements into another crystal's structure, with its cell estimated from like compounds, by learned potentials and a fit to DFT's volumes"}, "values": {"filled_shells": {"Eu 5d": {"electrons_per_atom": 0.9, "centre_eV": -4.32, "lower_mark_eV": -6.4, "upper_mark_eV": -2.3}, "Eu 4f": {"electrons_per_atom": 6.7, "centre_eV": -0.51, "lower_mark_eV": -0.7, "upper_mark_eV": -0.2}, "Cr 3d": {"electrons_per_atom": 4.1, "centre_eV": -3.17, "lower_mark_eV": -6.2, "upper_mark_eV": -0.9}, "Am 6d": {"electrons_per_atom": 1.0, "centre_eV": -4.45, "lower_mark_eV": -6.5, "upper_mark_eV": -2.4}, "Am 5f": {"electrons_per_atom": 6.5, "centre_eV": -0.76, "lower_mark_eV": -1.5, "upper_mark_eV": -0.3}, "Sn 5s": {"electrons_per_atom": 0.5, "centre_eV": -8.64, "lower_mark_eV": -9.0, "upper_mark_eV": -7.2}, "Sn 5p": {"electrons_per_atom": 0.8, "centre_eV": -6.17, "lower_mark_eV": -6.9, "upper_mark_eV": -4.1}, "O 2p": {"electrons_per_atom": 5.0, "centre_eV": -4.16, "lower_mark_eV": -6.6, "upper_mark_eV": -2.4}}, "states_at_the_fermi_level_per_eV_per_atom": 1.0, "mean_states_per_eV_per_atom_in_ranges_from_the_fermi_level": {"−1.5 to 0 eV": 1.06, "−0.3 to 0 eV": 0.61, "0 to 0.3 eV": 0.34, "0 to 1.5 eV": 0.067}, "shares_at_the_fermi_level_percent": {"Eu 4f": 57, "Am 5f": 37, "O 2p": 5, "the rest": 1}, "states_at_the_fermi_level_per_eV_per_atom_of_its_element": {"Eu 5d": 0.016, "Eu 4f": 5.65, "Cr 3d": 0.015, "Am 6d": 0.029, "Am 5f": 3.69, "Sn 5s": 0.0, "Sn 5p": 0.0, "O 2p": 0.08}}, "ground_state": {"method": "r²SCAN+U", "program": "our DFT code", "energy_above_hull_meV_per_atom": 127, "magnetic_order": "ferrimagnetic"}, "notes_on_the_results": {"notes": ["Within 1.5 eV of the Fermi level the density of states, per eV and atom and averaged over about 0.1 eV, is highest (2.16) at −0.70 eV. It stays above half of that from −0.78 to −0.58 eV. Unaveraged, it is under 0.002, as in a gap or a very light band, from about +0.33 to +1.53 eV.", "The remaining notes are on the crystal's structure and ground state.", "A distortion to a lower symmetry strains the crystal by up to 0.3%, which is averaged out in the structure that is given.", "The electrons with a U may settle in several states, and this is the lowest that a search found in this cell.", "The crystal comes out as a metal with its U, which suits insulators: a U favours moments, and an order of charges or orbitals that would open a gap can be missed."]}, "run_times": {"this_property": ["Our DFT code, r²SCAN+U single point with density of states (10 atoms, 9×9×9 k-mesh, 17×17×17 k-mesh for the density of states, spin-polarised): 95 s on 16 vCPUs (Intel Xeon)."]}}